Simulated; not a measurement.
{"formula": "SrLa2Cu2O6", "space_group": "I4/mmm", "property": "relaxed structure and formation energy", "method": {"name": "r²SCAN", "program": "dft", "known_error": "On oxides and halides in our tests, it missed measured formation enthalpies by 0.07 eV per atom and volumes by 1% on average. Its competing phases and elements may have used any of our builds. Put on one zero, their energies agreed within 0.13 meV per atom in nine of ten, but about one magnetic run in fifty ended in another state."}, "notes": ["A learned potential took the relaxation's first steps, and DFT finished it. No distortion of lower symmetry was looked for, except any that an order of spins or orbitals brings, so the crystal may be unstable against one.", "The hull is built from a list of measured and predicted phases of these elements, in the same method. Most of those were relaxed by a learned potential and then loosely by DFT, which in a few left the potential's cell as it was.", "In our tests the cohesive energies of 22 transition metals missed by 0.4 eV per atom on average, and a compound carries its elements' errors in proportion.", "A label such as O1 counts that element's sites, in the structure's order.", "The formation energy is relative to fcc Sr (ferromagnetic in r²SCAN, unlike the real metal; the moments lower that metal by about 8 meV per Sr atom), double hcp La, fcc Cu and O₂ molecules.", "Our list of phases has no other structure of this formula, so none was compared.", "The relaxed crystal is itself among the listed phases, one from the Materials Project.", "Its gap is called direct or indirect in the zone of the magnetic cell, which is twice as large as the crystal's primitive cell and folds its bands.", "r²SCAN can choose the wrong magnetic order, or give one to a crystal that really has none."], "caution": "Some of these results are doubtful; see the notes after them.", "values": {"formation_energy_eV_per_atom": -2.527, "energy_above_hull_meV_per_atom": 8, "cohesive_energy_eV_per_atom": 5.66, "band_gap_eV": 0.62, "gap_is_direct": false, "least_direct_gap_eV": 1.04, "density_g_per_cm3": 6.65, "volume_Å3_per_atom": 13.35, "magnetic_order": "antiferromagnetic", "kind_of_order_is_decided_in_this_method": true, "net_moment_μB_per_formula_unit": 0.0, "dimensions_of_bonding": 3, "is_polar": false, "nearest_neighbours_Å": {"Cu–O": 1.92, "La–O": 2.32, "Sr–O": 2.6}, "neighbours": {"Sr": "8 O at 2.60 Å [distorted SrO₈ cube]", "La": "9 O (1 at 2.32, 4 at 2.61 and 4 at 2.78 Å)", "Cu": "5 O (4 at 1.92 and 1 at 2.33 Å) [CuO₅ square pyramid]", "O1": "5 La (1 at 2.32 and 4 at 2.78 Å) and 1 Cu at 2.33 Å", "O2": "2 Cu at 1.92 Å (179° apart), 2 Sr at 2.60 Å and 2 La at 2.61 Å"}, "shortest_distances_of_other_pairs_Å": {"La–Cu": 3.23, "Sr–Cu": 3.24, "Sr–La": 3.52, "Cu–Cu": 3.53, "Sr–Sr": 3.84, "La–La": 3.84}, "lowest_mixture_of_other_formulas": [{"formula": "La2CuO4", "space_group": "I4/mmm", "share_of_atoms": 0.636, "formation_energy_eV_per_atom": -2.874, "structure_is_from": "the Materials Project"}, {"formula": "SrCuO2", "space_group": "Cmcm", "share_of_atoms": 0.364, "formation_energy_eV_per_atom": -1.941, "structure_is_from": "the Materials Project"}], "energy_above_that_mixture_meV_per_atom": 8}, "structure": {"cell": {"a": 3.845, "c": 19.876}, "sites": [["Sr", "2a", 0, 0, 0], ["La", "4e", 0, 0, 0.177], ["Cu", "4e", 0, 0, 0.4111], ["O", "4e", 0, 0, 0.2939], ["O", "8g", 0, 0.5, 0.0884]], "relaxed_in": "r²SCAN", "before_relaxation": {"source": "a calculated one from the Materials Project", "space_group": "I4/mmm", "cell": {"a": 3.878, "c": 19.923}, "sites": [["Sr", "2a", 0, 0, 0], ["La", "4e", 0, 0, 0.1774], ["Cu", "4e", 0, 0, 0.4112], ["O", "4e", 0, 0, 0.2928], ["O", "8g", 0, 0.5, 0.0888]]}}, "notes_on_the_results": {"notes": ["Through its 8 O, Sr shares faces with 2 La, edges with 4 Sr and 8 Cu, and corners with 8 La. Through its 9 O, La shares faces with 1 Sr, 4 La and 4 Cu, edges with 4 La, and corners with 4 Sr, 4 La and 1 Cu. Through its 5 O, Cu shares faces with 4 La, edges with 4 Sr, and corners with 1 La and 4 Cu (Cu–O–Cu 179°).", "Without a U, the gap in r²SCAN of a compound with moments on an open d shell can be several times too narrow."]}, "run_times": {"relaxation_and_ground_state": ["The learned potential PET-MAD, first guess at the structure, which DFT may not use (11 atoms): 13 s on 4 vCPUs (AMD EPYC).", "r²SCAN single point, 10 runs: from 9 s (11 atoms, 243 k-points, light settings) to 22 s (22 atoms, 100 k-points, spin-polarised, light settings) on 4 vCPUs (AMD EPYC), summing to 2.6 min.", "r²SCAN single point, 5 runs (22 atoms, spin-polarised): from 10 s (100 k-points, light settings) to 15 s (128 k-points) on 16 vCPUs (AMD EPYC), summing to 56 s.", "r²SCAN relaxation, 6 runs (spin-polarised): from 12 s (11 atoms, 256 k-points, 6 steps) to 22 s (22 atoms, 128 k-points, 5 steps) on 16 vCPUs (AMD EPYC), summing to 92 s.", "r²SCAN single point with band energies, 2 runs (22 atoms, 128 k-points, spin-polarised): 23 s (bands at 44 k-points) and 35 s (bands at 99 k-points) on 16 vCPUs (AMD EPYC).", "Together these used 66 vCPU-minutes."]}}